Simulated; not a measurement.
{"formula": "Ta6CrFe5", "space_group": "Cmmm", "property": "orbital make-up of the electronic states", "method": {"name": "r²SCAN, with Löwdin's projections of the states", "program": "our DFT code", "known_error": "In our tests on 61 crystals, our DFT code and VASP agreed within 0.05 eV on a centre and 1 point on a share nine times in ten, but another choice of orbitals often changes a share by 10 to 60% of itself, and typically moves a centre by 0.1 eV, or by 0.3 for an early metal's d and 0.7 for a metal's p."}, "notes": ["Our DFT code projects the states on free atoms' orbitals, made orthogonal by Löwdin's method, and our own script averages over energy, so counts and shares are approximate.", "A shell's centre is the mean energy of the middle 80% of its filled states, over all its element's atoms, and its marks are the means around their 10% and 90% points. Its count includes its share of the bonds, so a formally empty shell has one too.", "Energies are from the Fermi level, and states are counted down to −12 eV, or −17 for Ta 5d and Cr 3d. A shell may have gaps between its marks, so its centre is a mean and needn't be a level. Weight in a distant band can pull a mark far out, and the centre too.", "Densities of states are of both spins, and are converged to about 5%, except beside narrow peaks and in dips. Those at the Fermi level are averaged over about 0.1 eV, so beside a steep edge they take in its tail.", "The rest of the states lies in shells that aren't named, such as most elements' outer s, or in no orbital, as between the atoms. Most metals' empty p shells aren't projected on, so their neighbours' counts and shares take in part of that weight.", "These states are calculated without spin–orbit coupling, which would split Ta 5d.", "The remaining notes are on the crystal's structure and ground state.", "r²SCAN puts the magnetic metals Cr, Fe and Co too low in energy beside many of their compounds, so one that has been made can seem unstable, most of all where that element is among its competing phases.", "r²SCAN can give a metal moments that are too large, or that the real one lacks, and can choose the wrong order."], "values": {"filled_shells": {"Ta 5d": {"electrons_per_atom": 4.0, "centre_eV": -2.75, "lower_mark_eV": -4.7, "upper_mark_eV": -0.8}, "Cr 3d": {"electrons_per_atom": 5.3, "centre_eV": -1.62, "lower_mark_eV": -3.8, "upper_mark_eV": -0.5}, "Fe 3d": {"electrons_per_atom": 6.9, "centre_eV": -2.14, "lower_mark_eV": -3.9, "upper_mark_eV": -0.7}}, "states_at_the_fermi_level_per_eV_per_atom": 0.59, "mean_states_per_eV_per_atom_in_ranges_from_the_fermi_level": {"−1.5 to 0 eV": 1.12, "−0.3 to 0 eV": 0.71, "0 to 0.3 eV": 0.67, "0 to 1.5 eV": 0.68}, "shares_at_the_fermi_level_percent": {"Ta 5d": 43, "Fe 3d": 35, "Cr 3d": 6, "the rest": 16}, "states_at_the_fermi_level_per_eV_per_atom_of_its_element": {"Ta 5d": 0.5, "Cr 3d": 0.46, "Fe 3d": 0.5}}, "structure": {"cell": {"a": 4.336, "b": 12.979, "c": 6.116}, "sites": [["Ta", "4k", 0, 0, 0.25], ["Ta", "8n", 0, 0.3335, 0.2501], ["Cr", "2b", 0.5, 0, 0], ["Fe", "2c", 0.5, 0, 0.5], ["Fe", "4i", 0, 0.1673, 0], ["Fe", "4j", 0, 0.1672, 0.5]], "relaxed_in": "r²SCAN", "starting_structure": "a calculated one from the Alexandria database"}, "ground_state": {"method": "r²SCAN", "program": "our DFT code", "energy_above_hull_meV_per_atom": 55, "magnetic_order": "ferromagnetic"}, "notes_on_the_results": {"notes": ["Within 1.5 eV of the Fermi level the density of states, per eV and atom and averaged over about 0.1 eV, is highest (1.66) at −1.10 eV. Within 1.5 eV of the Fermi level it is lowest (0.55) at +0.90 eV."]}, "run_times": {"this_property": ["Our DFT code, r²SCAN single point with density of states (12 atoms, 486 k-points, 2,816-point k-mesh for the density of states, spin-polarised): 2.4 min on 16 vCPUs (AMD EPYC)."]}}